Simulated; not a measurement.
{"formula": "NH3", "space_group": "P2_13", "property": "relaxed structure and formation energy", "method": {"name": "r²SCAN+rVV10", "program": "dft", "known_error": "On molecular and organic crystals with hydrogen in our tests, none with a Hubbard U, it put 14 formation energies 0.1 eV per atom below their measured enthalpies, and made volumes 5% too small, on average."}, "notes": ["A learned potential took the relaxation's first steps, and DFT finished it. No distortion of lower symmetry was looked for, except any that an order of spins or orbitals brings, so the crystal may be unstable against one.", "The hull is built from a list of measured and predicted phases of these elements, in the same method. Most of those were relaxed by a learned potential and then loosely by DFT, which in a few left the potential's cell as it was.", "The formation energy leaves out zero-point energy, which matters with so much hydrogen, and in our tests those of compounds rich in N–H bonds lay 0.06 to 0.19 eV per atom below their measured enthalpies.", "The cohesive energy is relative to free atoms, and not to free molecules.", "The formation energy is relative to N₂ molecules and H₂ molecules.", "One of its competing phases is an azide, and r²SCAN makes azides too stable beside N₂. In our tests without dispersion, 11 metal azides all came out below their measured formation enthalpies (Gray and Waddington, 1956, Proc. R. Soc. Lond. A 235, 106), by 0.5 to 1.1 eV for each N₃ group. So an azide can seem stable though the real one would release energy by giving off N₂.", "In a crystal of molecules, the gap in r²SCAN+rVV10 was typically 35 to 45% narrower than by G₀W₀ in our tests."], "structure": {"cell": {"a": 4.889}, "sites": [["N", "4a", 0.0338, 0.0338, 0.0338], ["H", "12b", 0.0218, 0.3595, 0.3664]], "relaxed_in": "r²SCAN+rVV10", "before_relaxation": {"source": "a calculated one from the Materials Project", "space_group": "P2_13", "cell": {"a": 5.022}, "sites": [["N", "4a", 0.0456, 0.0456, 0.0456], ["H", "12b", 0.0241, 0.3848, 0.3517]]}}, "values": {"formation_energy_eV_per_atom": -0.365, "energy_above_hull_meV_per_atom": 0, "cohesive_energy_eV_per_atom": 3.32, "band_gap_eV": 5.06, "gap_is_direct": true, "least_direct_gap_eV": 5.06, "density_g_per_cm3": 0.97, "volume_Å3_per_atom": 7.3, "magnetic_order": "none", "dimensions_of_bonding": 0, "is_polar": false, "nearest_neighbours_Å": {"N–H": 1.02}, "neighbours": {"N": "3 H at 1.02 Å", "H": "1 N at 1.02 Å, facing 1 N at 2.28 Å (N–H···N 159°)"}, "lowest_mixture_of_other_formulas": [{"formula": "H2", "space_group": "I4/mmm", "share_of_atoms": 0.5, "formation_energy_eV_per_atom": -0.004, "structure_is_from": "the Materials Project"}, {"formula": "(NH4)(N3)", "space_group": "Pmna", "share_of_atoms": 0.5, "formation_energy_eV_per_atom": -0.081, "structure_is_from": "the Materials Project"}], "energy_above_that_mixture_meV_per_atom": -322}, "measured": ["Measured: density 800 kg/m³ (solid, solid cryogen).", "Measured: density 0.836 g/cm³ (solid, 88.1 K).", "Measured: density 0.817 g/cm³ (solid, 194 K)."], "notes_on_the_results": {"notes": ["The strongest bonds, judged by their lengths, form separate NH₃ groups, and the shortest contact between those is N–H at 2.28 Å. Between atoms other than H it is N–N at 3.25 Å.", "Another structure of this formula, one from the Materials Project in space group P2_12_12_1, lies 2 meV per atom above the crystal, which counts as a tie, and its volume is about 4% smaller.", "No moments survive from a start with parallel spins.", "The band gap is direct, at Γ."]}, "run_times": {"relaxation_and_ground_state": ["r²SCAN+rVV10 single point (16 atoms, 5×5×5 k-mesh, spin-polarised): 15 s on 4 vCPUs (AMD EPYC).", "r²SCAN+rVV10 relaxation (16 atoms, 5×5×5 k-mesh, 14 steps): 43 s on 4 vCPUs (AMD EPYC).", "r²SCAN+rVV10 relaxation (16 atoms, 432 k-points, 2 steps): 5 s on 16 vCPUs (Intel Xeon).", "r²SCAN+rVV10 single point with band energies, 2 runs (16 atoms, 5×5×5 k-mesh): 2 s (bands at 2 k-points) and 4 s (bands at 35 k-points) on 4 vCPUs (AMD EPYC).", "Together these used 5.6 vCPU-minutes."]}}